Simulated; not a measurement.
{"series": "The residual resistivity of Ta (bcc) with defects, about 25 for each 100 of all the crystal's sites", "what_changes": "the defect", "about": "These values are gathered from the members' own records, and the series may have further members that aren't given here. A pair of members is compared in the methods that have both. The methods disagree on it if two put it in opposite orders, each by more than any stated margin, and it's otherwise too close to tell if one is within that margin. Signs are counted likewise. A percentage is null where the mean size is within the margin. Agreement between methods doesn't show that they're right.", "quantities": [{"quantity": "the residual resistivity, in µΩ·cm", "methods_and_checks": ["The Kubo–Greenwood formula on plane-wave DFT in VASP, with our own extrapolation from an added scattering rate η to none, in three random supercells of about 200 sites, with their atoms at rest after relaxations by a learned potential and then PBEsol. The cells' scatter leaves a value unsure by several per cent or more, in all the methods alike, so close members' order is unsure. We didn't calculate whether a crystal would hold so much disorder. We compared about 680 of our results with about 3 defects for each 100 sites, in PBEsol, with the dilute limit by another method and program, which they needn't match exactly. In hosts with ample carriers, about 530 defects with no spin gave a median of 0.99 times that limit, with four fifths between 0.78 and 1.22 times, and all between 0.3 and 2.5. Another 70 weak scatterers, whose limit is under 5 µΩ·cm, gave 0.8 to 2.3 times, and 34 that were run with spin 0.2 to 1.9. In semimetals and other hosts with few carriers, 46 gave 0.1 to 3.3 times. That leaves out the cases that we call unresolved and ten whose guests lay in another place, and no larger amount was compared. The functionals share these errors, so their spread is no bound on them. This method narrowly passed its lab check on crystals. r²SCAN (or PBEsol, for three with moments) was off by a factor of 1.32 on average, where our limit for passing is 1.35, against the measured residual resistivities of 21 crystals with 2 to 26% of vacancies or solutes. It gave 0.6 to 1.3 times the measured value, but 3.5 times for one nitride whose perfect crystal is unstable. It put in the right order all ten pairs that differ only in amount, and whose measured values differ by over 20%. None had interstitials or exchanged atoms, and none was of NiAl, TiN, Ru, Mo, Rh or Ir."], "members": [{"member": "Nb on sites of Ta", "note": "Spin–orbit coupling, which these values lack, raised the resistivity of a lone defect of their sort by 37% in our other runs.", "r²SCAN": 2.9, "PBEsol": 2.5, "LDA": 2.3}, {"member": "Ti on sites of Ta", "note": "Spin–orbit coupling, which these values lack, raised the resistivity of a lone defect of their sort by 35% in our other runs.", "r²SCAN": 15.2, "PBEsol": 13.8, "LDA": 13.2}, {"member": "W on sites of Ta", "r²SCAN": 7.9, "PBEsol": 7.1, "LDA": 7.1}], "agreement": {"margin": 2.0, "all methods": {"on_each_member's_sign": {"agree": 3, "disagree": 0}, "on_each_pair's_order": {"agree": 3, "disagree": 0}}, "PBEsol against r²SCAN": {"on_each_member's_sign": {"agree": 3, "disagree": 0}, "on_each_pair's_order": {"agree": 3, "disagree": 0}, "mean_difference": -0.867, "mean_absolute_difference_as_percent_of_the_mean_size": 10.0, "mean_absolute_difference_in_changes_between_members_as_percent_of_their_mean_size": 8.1}, "LDA against r²SCAN": {"on_each_member's_sign": {"agree": 3, "disagree": 0}, "on_each_pair's_order": {"agree": 3, "disagree": 0}, "mean_difference": -1.13, "mean_absolute_difference_as_percent_of_the_mean_size": 13.1, "mean_absolute_difference_in_changes_between_members_as_percent_of_their_mean_size": 11.4}}}]}